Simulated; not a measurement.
{"formula": "KNb(PO4)2", "space_group": "C2/c", "property": "lattice thermal conductivity", "of": {"temperature_K": 300}, "method": {"name": "the phonons' Boltzmann equation with three-phonon, four-phonon and isotope scattering, and wave-like tunnelling between branches, on forces from r²SCAN", "program": "The DFT code, phono3py 4.13 and FourPhonon 1.3, with our own scripts for the force constants", "known_error": "In our tests near 300 K, some in PBEsol, crystals that were too anharmonic for this method or had imaginary modes came out at 0.3 to 4 times the measured value."}, "notes": ["The crystal is taken as perfectly ordered, and any mixing of its elements on one kind of site, as in a solid solution, would usually lower the conductivity, and greatly if their masses differ widely.", "An element's sites are numbered in the order in which the structure lists them.", "Wavevectors q are in the reciprocal axes of the conventional cell.", "The remaining notes are on the crystal's structure and ground state.", "In a wide-gap oxide of Ti, V, Nb, Ta, Mo or W, the gap in r²SCAN is typically 0 to 15% below the measured edge of absorption, by our tests."], "caution": "Some of these results are doubtful; see the notes after them.", "values": {"conductivity_W_per_m_K": null}, "structure": {"cell": {"a": 8.884, "b": 9.235, "c": 9.027, "beta": 112.51}, "sites": [["K", "4e", 0, 0.2411, 0.25], ["Nb", "4e", 0, 0.656, 0.25], ["P", "8f", 0.2397, 0.4341, 0.1294], ["O", "8f", 0.1032, 0.355, 0.9873], ["O", "8f", 0.1483, 0.4957, 0.7292], ["O", "8f", 0.1602, 0.1929, 0.7617], ["O", "8f", 0.165, 0.0375, 0.4227]], "relaxed_in": "r²SCAN", "starting_structure": "a calculated one from the Materials Cloud three-dimensional crystals database, as copied in the data set Massive Atomic Diversity"}, "ground_state": {"method": "r²SCAN", "program": "dft", "energy_above_hull_meV_per_atom": 41, "magnetic_order": "none"}, "notes_on_the_results": {"notes": ["The conductivity isn't settled, since the calculation gives its phonons a mean width of 8.1% of their frequencies, which is too wide for the method, whose limit is 8%. That width may be the method's error, since the crystal has stiff bonds, with phonons up to 1292 cm⁻¹, and where such bonds swing, as in a molecular ion, this method can overstate four-phonon scattering. Without four-phonon scattering, whose calculated rates are unsure once they are so high, the mean width would be 3.5%. The fitted force constants give no imaginary phonon.", "The solution itself came to 1.17 W/(m K), as a mean over directions. That and the figures below may be far off, and count as no values. In our tests, crystals that were too anharmonic mostly came out at 0.4 to 0.9 times their measured conductivities, but CuI at 4 times. The force constants were fitted to the forces in 70 randomly displaced supercells, with Born charges found by perturbation theory with r²SCAN.", "By direction, the solution came to 1.28 W/(m K) along a, 1.11 along b and 0.98 along c, and its principal values are 0.96, 1.11 and 1.44. The lowest lies 13° from c.", "The heat capacity is 1.95 MJ/(m³ K). In displacements as large as classical thermal motion's, the cubic forces are 13% of the harmonic ones. The strongest bonds set that figure, which says little of a loosely held atom. Over all the modes, most of which carry little heat, the phonons' widths are on average 8.1% of their frequencies, and would be 3.5% without four-phonon scattering. Four-phonon collisions make 32% of the scattering of those that carry the heat.", "Half of the heat is carried by phonons below 155 cm⁻¹, and nine tenths below 408, in a spectrum that reaches 1292 and whose widest gap runs from 637 to 844. Half is carried by free paths of over 1.2 nm, in modes that hold 8.2% of the heat capacity. Half is carried by phonons that are faster than 1.9 km/s, and half by those that live longer than 0.69 ps. These medians follow whichever modes still carry the heat, so more scattering can raise them.", "By frequency, in steps of 100 cm⁻¹ from zero, the shares of the heat are 36, 25, 13, 14, 5 and 4%, with 2% above 600. By branch, counted from the lowest at each wavevector, the first 6 carry 7, 14, 7, 1, 3 and 3%, and the other 66 together 65%.", "These are the 8 modes with the largest shares of the heat on this mesh of 250 wavevectors, each with its number of equivalent wavevectors, its frequency, speed and lifetime, and their joint share: branch 2 at q = (1/5, 0, −1/5), ×2, 33 cm⁻¹, 3.8 km/s, 11 ps, 4.6%; branch 3 at q = (0, 0, 1/5), ×2, 43 cm⁻¹, 5.3 km/s, 3.1 ps, 2.5%; branch 2 at q = (0, 1/5, 1/5), ×4, 38 cm⁻¹, 3.6 km/s, 3.4 ps, 2.1%; branch 1 at q = (1/5, 0, 0), ×2, 23 cm⁻¹, 2.7 km/s, 6.4 ps, 1.4%; branch 3 at q = (0, 1/5, 0), ×2, 49 cm⁻¹, 6.4 km/s, 1.1 ps, 1.2%; branch 2 at q = (1/5, 1/5, 0), ×4, 33 cm⁻¹, 3.3 km/s, 2.2 ps, 1.1%; branch 1 at q = (1/5, 0, −1/5), ×2, 25 cm⁻¹, 2.7 km/s, 5.2 ps, 1.1%; branch 2 at q = (0, 1/5, 0), ×2, 27 cm⁻¹, 3.0 km/s, 4.2 ps, 1.0%. The modes nearest Γ also stand for the longer waves that the mesh misses, so their shares, and those of the lowest frequencies, depend on the mesh. The four-phonon rates are sampled at random, so the lifetime and share of a mode that is scattered mostly that way can be far off.", "It would be 42% higher without four-phonon scattering, the same with one isotope of each element, and the same by relaxation times. Tunnelling between modes gives 47% of it, or 0.55 W/(m K), which is left out of the shares of the heat above. Our own correction for the longest sound waves, which phono3py's mesh samples poorly, gives 4% of the conductivity. In grains of 100 nm, whose walls scatter every phonon, it is 1.14 W/(m K), or 97% as much. That includes 0.55 W/(m K) of tunnelling, which was calculated again with the walls' scattering added to the modes' widths. Of the heat in those grains, tunnelling aside, half is carried below 160 cm⁻¹ and nine tenths below 412, and the lowest three branches carry 25%. With tunnelling, the conductivity within such a grain is 1.23 W/(m K) along a, 1.10 along b and 0.96 along c. Tunnelling isn't calculated again for the mean values without four-phonon scattering and with one isotope of each element, but is held at 0.55 W/(m K).", "By the fitted force constants, the lowest optical mode at Γ is 55 cm⁻¹, with 47% of its kinetic energy on O (28% on O4 and 10% on O3) and 45% on K; and the lowest mode of the waves that double the cell, at q = (1/2, 1/2, 1/2), is 11 cm⁻¹, with 48% of its kinetic energy on O (25% on O4), 36% on K and 13% on P. Under 40 cm⁻¹ the fit can be off by tens of cm⁻¹, and can hide a weak instability. A mode can be low because its atoms are heavy, so these shares needn't show which atom is held most loosely.", "At 300 K its phonons are strongly damped. Heat then also shifts their frequencies, which is left out, and can change the value by a third or more. The widths and the four-phonon share may be too high, and the conductivity too low, since the crystal has stiff bonds, with phonons up to 1292 cm⁻¹, and where such bonds swing, as in a molecular ion, this method can overstate four-phonon scattering.", "A separate calculation of its harmonic spectrum, by frozen waves, found no imaginary mode at its own wavevectors.", "The remaining notes are on the crystal's structure and ground state.", "The crystal lies 41 meV per atom above another structure of this formula, one from OQMD in space group C2/m.", "Another structure of this formula, a measured one (COD 1530297) in space group P2_1/c, lies 33 meV per atom below the crystal."]}, "run_times": {"this_property": ["Drawing of randomly displaced supercells: 4 s on 4 vCPUs (AMD EPYC).", "r²SCAN single point, 74 runs: from 6 s (72 atoms, 4 k-points) to 31 s (120 atoms, 4 k-points) on 16 vCPUs (AMD EPYC), summing to 16 min.", "r²SCAN DFPT permittivity and Born charges with their ground state (24 atoms, 32 k-points, further k-points of its own for the field's response): 14 s on 16 vCPUs (AMD EPYC).", "phono3py and FourPhonon, phonon Boltzmann transport with three-phonon scattering and randomly sampled four-phonon processes, after a fit of force constants to given forces (24 atoms, 250 three-phonon q-points): 4.6 min on 16 vCPUs (Intel Xeon).", "Together these used 5.5 vCPU-hours."]}}